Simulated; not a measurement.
{"formula": "LiV3O8", "space_group": "P2_1/m", "property": "the optical frequencies, with the atoms that move in each", "method": {"name": "lattice dynamics at Γ, starting from the crystal as relaxed in optB88-vdW", "program": "VASP 6.6.1", "run_in": "optB88-vdW", "as_run": ["VASP calculated the vibrations at Γ from displacements in optB88-vdW, for the relaxed crystal."], "in_general": "The harmonic frequencies at the zone centre of the primitive cell are calculated in the ground state's own method and magnetic order, for a metal or an insulator. They leave out the longitudinal shift, anharmonicity and the rest of the zone, so they can't show that a crystal is stable. Against 15 or more crystals' measurements, r²SCAN's and HSE06's highest frequency was typically 2 or 3% off, more if soft. Our DFT code gives the force constants, or VASP the forces on displaced atoms, from which our own scripts take them. The scripts impose the crystal's symmetry and the acoustic sum rule, and find the modes."}, "notes": ["VASP calculated the vibrations at Γ from displacements in optB88-vdW, for the relaxed crystal."], "caution": "Some of these results are doubtful; see the notes after them.", "values": {"lowest_optical_vibration_at_Γ_in_cm⁻¹": -36, "highest_vibration_at_Γ_without_the_longitudinal_shift_in_cm⁻¹": 1025}, "structure": {"cell": {"a": 6.658, "b": 3.564, "c": 11.793, "beta": 104.39}, "sites": [["Li", "2e", 0.184, 0.25, 0.1811], ["V", "2e", 0.698, 0.25, 0.0386], ["V", "2e", 0.7292, 0.25, 0.3068], ["V", "2e", 0.8661, 0.25, 0.5801], ["O", "2e", 0.0539, 0.25, 0.4294], ["O", "2e", 0.1812, 0.25, 0.6758], ["O", "2e", 0.3923, 0.25, 0.9579], ["O", "2e", 0.5012, 0.25, 0.2187], ["O", "2e", 0.6641, 0.25, 0.4502], ["O", "2e", 0.7585, 0.25, 0.6886], ["O", "2e", 0.8262, 0.25, 0.9379], ["O", "2e", 0.8771, 0.25, 0.1738]], "relaxed_in": "optB88-vdW", "starting_structure": "a calculated one from the Materials Project"}, "notes_on_the_results": {"notes": ["Optical vibrations at Γ in cm⁻¹, each with the element that has the largest share of its kinetic energy: 36i (93% Li), 34i (94% Li), 61 (76% V), 73 (57% O), 75 (71% V), 83 (51% V), 98 (69% V), 117 (63% V), 139 (75% V), 144 (49% O), 149 (52% V), 170 (66% V), 186 (62% Li), 186 (64% Li), 190 (46% O), 207 (85% O), 209 (61% O), 210 (50% O), 217 (55% O), 226 (71% O), 235 (84% O), 236 (78% O), 239 (98% O), 242 (72% O), 252 (65% O), 254 (80% O), 260 (80% O), 264 (69% O), 265 (88% O), 272 (72% O), 277 (80% O), 280 (80% O), 299 (82% O), 307 (71% O), 308 (92% O), 308 (92% O), 310 (91% O), 315 (76% O), 332 (59% O), 369 (47% O), 370 (71% O), 384 (58% O), 396 (58% Li), 438 (82% O), 450 (86% O), 452 (94% O), 465 (88% O), 468 (88% O), 491 (85% O), 495 (96% O), 503 (84% O), 513 (84% O), 527 (99% O), 549 (77% O), 574 (69% O), 609 (67% O), 612 (98% O), 648 (98% O), 698 (87% O), 706 (81% O), 719 (97% O), 784 (75% O), 801 (82% O), 947 (75% O), 961 (76% O), 974 (75% O), 979 (75% O), 1013 (74% O), 1025 (74% O). In a polar crystal these are the transverse frequencies.", "The lowest frequency is too near zero to tell whether the crystal would distort, since for such a vibration a real one under 47 cm⁻¹ can't be told from an imaginary one.", "With an imaginary vibration, no element's frequency in step with its copies is given, nor the root mean square of all."], "on_the_method": {"caveats": ["The lowest frequency is too near zero to tell whether the crystal would distort, since for such a vibration a real one under 47 cm⁻¹ can't be told from an imaginary one."]}}, "run_times": {"this_calculation": ["VASP, optB88-vdW forces in one displaced cell for Γ phonons, 48 runs (24 atoms, 60 k-points): 3.8 to 11 min each on 16 vCPUs, summing to 5.6 h."]}}